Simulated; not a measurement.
{"formula": "Sn7TeBr12", "space_group": "R-3", "property": "Bader charges", "method": {"name": "r²SCAN+rVV10, with Bader's analysis of the density", "program": "our DFT code", "known_error": "In our tests on over 100 crystals, our DFT code's and VASP's mean charges of an element differed by 0.01 e in the median, and by about 0.3 e at most, in perchlorates, where our DFT code's match a calculation with all the electrons."}, "notes": ["Sites are numbered by element in the order of the structure's list, and are given only where an element's atoms differ by 0.05 e or more.", "A Bader charge is not an oxidation state: in a salt it's usually smaller, and in an alloy it also counts how the atoms share the space.", "Our own script averages the atoms' charges, and gives any maximum of the density on a bond between two like atoms of a non-metal or metalloid to those atoms.", "The values leave out spin–orbit coupling.", "The remaining notes are on the crystal's structure and ground state.", "The gap of a halide in r²SCAN+rVV10 is typically 25 to 35% too narrow, by our tests.", "With spin–orbit coupling a gap in r²SCAN+rVV10 is usually too narrow, so it needn't be nearer the real one than the gap without."], "values": {"mean_charges_e": {"Sn": 1.12, "Te": -0.75, "Br": -0.59}, "charges_of_unlike_sites_e": {"Sn1": 1.17, "Sn2": 1.12}, "mean_basin_volumes_Å3": {"Sn": 24.2, "Te": 37.6, "Br": 40.9}}, "structure": {"cell": {"a": 15.578, "c": 10.427}, "sites": [["Sn", "3a", 0, 0, 0], ["Sn", "18f", 0.0531, 0.1843, 0.3247], ["Te", "3b", 0, 0, 0.5], ["Br", "18f", 0.0376, 0.173, 0.8364], ["Br", "18f", 0.0401, 0.5952, 0.1504]], "relaxed_in": "r²SCAN+rVV10", "starting_structure": "a calculated one from the Alexandria database"}, "ground_state": {"method": "r²SCAN+rVV10", "program": "our DFT code", "energy_above_hull_meV_per_atom": 63, "magnetic_order": "none"}, "notes_on_the_results": {"notes": ["The basins leave out 5% of the cell, where the density is under 0.001 electrons per bohr³."]}, "run_times": {"this_property": ["Our DFT code, r²SCAN+rVV10 single point with Bader charges (20 atoms, 4×4×4 k-mesh): 20 s on 16 vCPUs (Intel Xeon)."]}}